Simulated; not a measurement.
{"formula": "Ta4WMn5", "space_group": "P4/mmm", "property": "orbital make-up of the electronic states", "method": {"name": "r²SCAN, with Löwdin's projections of the states", "program": "our DFT code", "known_error": "In our tests on 61 crystals, our DFT code and VASP agreed within 0.05 eV on a centre and 1 point on a share nine times in ten, but another choice of orbitals often changes a share by 10 to 60% of itself, and typically moves a centre by 0.1 eV, or by 0.3 for an early metal's d and 0.7 for a metal's p."}, "notes": ["Our DFT code projects the states on free atoms' orbitals, made orthogonal by Löwdin's method, and our own script averages over energy, so counts and shares are approximate.", "A shell's centre is the mean energy of the middle 80% of its filled states, over all its element's atoms, and its marks are the means around their 10% and 90% points. Its count includes its share of the bonds, so a formally empty shell has one too.", "Energies are from the Fermi level, and states are counted down to −12 eV, or −17 for Ta 5d and W 5d. A shell may have gaps between its marks, so its centre is a mean and needn't be a level. Weight in a distant band can pull a mark far out, and the centre too.", "Densities of states are of both spins, and are converged to about 5%, except beside narrow peaks and in dips. Those at the Fermi level are averaged over about 0.1 eV, so beside a steep edge they take in its tail.", "The rest of the states lies in shells that aren't named, such as most elements' outer s, or in no orbital, as between the atoms. Most metals' empty p shells aren't projected on, so their neighbours' counts and shares take in part of that weight.", "These states are calculated without spin–orbit coupling, which would split Ta 5d and W 5d."], "values": {"filled_shells": {"Ta 5d": {"electrons_per_atom": 4.0, "centre_eV": -3.11, "lower_mark_eV": -5.0, "upper_mark_eV": -1.5}, "W 5d": {"electrons_per_atom": 4.9, "centre_eV": -3.64, "lower_mark_eV": -5.4, "upper_mark_eV": -1.7}, "Mn 3d": {"electrons_per_atom": 6.0, "centre_eV": -2.28, "lower_mark_eV": -4.2, "upper_mark_eV": -1.1}}, "states_at_the_fermi_level_per_eV_per_atom": 0.29, "mean_states_per_eV_per_atom_in_ranges_from_the_fermi_level": {"−1.5 to 0 eV": 0.65, "−0.3 to 0 eV": 0.25, "0 to 0.3 eV": 0.39, "0 to 1.5 eV": 1.38}, "shares_at_the_fermi_level_percent": {"Mn 3d": 49, "Ta 5d": 23, "W 5d": 14, "the rest": 14}, "states_at_the_fermi_level_per_eV_per_atom_of_its_element": {"Ta 5d": 0.17, "W 5d": 0.41, "Mn 3d": 0.28}}, "structure": {"cell": {"a": 3.031, "c": 15.167}, "sites": [["Ta", "2g", 0, 0, 0.1992], ["Ta", "2g", 0, 0, 0.3997], ["W", "1a", 0, 0, 0], ["Mn", "1d", 0.5, 0.5, 0.5], ["Mn", "2h", 0.5, 0.5, 0.0961], ["Mn", "2h", 0.5, 0.5, 0.2978]], "relaxed_in": "r²SCAN", "starting_structure": "a calculated one from the Alexandria database"}, "ground_state": {"method": "r²SCAN", "program": "our DFT code", "energy_above_hull_meV_per_atom": 62, "magnetic_order": "none"}, "notes_on_the_results": {"notes": ["Within 1.5 eV of the Fermi level the density of states, per eV and atom and averaged over about 0.1 eV, is highest (2.25) at +1.05 eV. Within 1.5 eV of the Fermi level it is lowest (0.23) at −0.25 eV."]}, "run_times": {"this_property": ["Our DFT code, r²SCAN single point with density of states (10 atoms, 432 k-points, 2,420-point k-mesh for the density of states): 15 s on 16 vCPUs (AMD EPYC)."]}}